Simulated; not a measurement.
{"formula": "CuGa5S8", "space_group": "C2", "property": "refractive index and optical absorption", "method": {"name": "r²SCAN by independent particles, moved to HSE06's gap, without excitons, local fields, phonons or spin–orbit coupling", "program": "dft", "known_error": "In our tests on 54 crystals with direct gaps over 1.2 eV, it missed the refractive index measured below the gap by 3% on average, while Abbe numbers were about a quarter too high, and absorption near the edge was often only half the measured."}, "notes": ["The onsets share the error of HSE06's gap. In our tests on 80 compounds of Cu or Ag, HSE06 missed the measured gap by 0.35 eV on average, and was usually too narrow.", "The remaining notes are on the crystal's structure and ground state.", "r²SCAN puts Cu's and Ag's filled d levels too high, so such a compound's gap is typically 0.6 to 1.1 eV too narrow, and can close."], "caution": "Some of these results are doubtful; see the notes after them.", "structure": {"cell": {"a": 7.456, "b": 10.42, "c": 7.452, "beta": 90.22}, "sites": [["Cu", "2a", 0, 0, 0], ["Ga", "2a", 0, 0.5124, 0], ["Ga", "2b", 0, 0.5002, 0.5], ["Ga", "2b", 0, 0.9876, 0.5], ["Ga", "4c", 0.2368, 0.7505, 0.2433], ["S", "4c", 0.0011, 0.3717, 0.2482], ["S", "4c", 0.012, 0.8708, 0.7521], ["S", "4c", 0.2472, 0.1271, 0.4948], ["S", "4c", 0.2471, 0.1297, 0.006]], "relaxed_in": "r²SCAN", "starting_structure": "a guess, made by putting other elements into another crystal's structure, and relaxing or resizing it with learned potentials"}, "values": {"refractive_index_at_long_wavelengths": 2.41, "electronic_permittivity": 5.83, "refractive_index_at_589_nm": 2.56, "refractive_index_at_589_nm_by_polarisation": {"at 9° from c": 2.55, "along b": 2.55, "nearly perpendicular to the bc plane": 2.59}, "birefringence_at_long_wavelengths": 0.014, "birefringence_at_589_nm": 0.037, "abbe_number": null, "onset_of_direct_absorption_at_1_per_μm_eV": 2.78, "onset_above_band_gap_eV": 0.7, "onset_of_direct_absorption_at_10_per_μm_eV": 3.58, "direct_absorption_at_589_nm_per_μm": 0.1, "efficiency_of_an_ideal_solar_cell_0.5_μm_thick_by_direct_absorption_percent": 11.0}, "ground_state": {"method": "r²SCAN", "program": "dft", "energy_above_hull_meV_per_atom": 0, "magnetic_order": "none"}, "notes_on_the_results": {"notes": ["Every transition is moved up by 0.85 eV, which makes the least direct gap 2.09 eV, as in HSE06. That is also its band gap.", "The transition across r²SCAN's least direct gap, at Γ, is weak: its Kane energy 2|p|²/m is 0.22 eV, as a mean over polarisations. The first transition at that point whose mean Kane energy is 1 eV or more lies 0.87 eV higher.", "Direct absorption that is under 1 per μm, but can still matter in a thick piece, begins at the least direct gap of 2.09 eV.", "Some polarisation reaches 1 per μm at 2.52 eV, and at 2.91 eV all of them do, a spread of 0.38 eV. The first polarisation lies along a and the last at 6° from c, 82° apart.", "Up to 9 eV, the mean ε₂, smoothed, has a peak of 10 at 7.6 eV.", "Light of 589 nm lies above the direct gap, so the index there is the real part of a complex one, which we haven't tested and which can change fast with the wavelength. The mean index rises by 0.1119 from 656 to 486 nm, for an Abbe number of 14.0, which doesn't count, since the crystal absorbs at or near those wavelengths.", "Sunlight (AM1.5G) offers 12.8 mA/cm² above the band gap of 2.09 eV, of which a film 500 nm thick on a mirror, with no reflection at its front, absorbs 6.7. With only the radiative loss of a perfect absorber with that gap, a film's efficiency would be 11.0%."]}, "run_times": {"this_property": ["HSE06 single point with band energies (14 atoms, 63 k-points, bands at 5 k-points): 79 s on 16 vCPUs (AMD EPYC).", "r²SCAN single point with independent-particle optics, 2 runs (14 atoms, 60 k-points): 30 s (1 k-point for the optics, 21 empty bands) and 6.5 min (56 empty bands) on 4 vCPUs (AMD EPYC).", "Together these used 49 vCPU-minutes."]}}